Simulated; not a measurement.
{"step": "RhF6* + AlI3* → RhF5* + AlFI3*", "face": "RhAl(110)", "about": "Part of a network of reactions for the thermal atomic layer deposition of RhAl on itself. The slab was cut from the crystal at rev-vdW-DF2's lattice (a = 2.990 Å), and is 6.4 Å thick, with its lowest 50% of atoms held and Al and Rh outermost. In rev-vdW-DF2 it had the lowest surface energy of 8 endings of 5 low-index faces that aren't polar, each in its smallest cell, at chemical potentials midway between those of the film's equilibria with its two neighbouring solids. In rev-vdW-DF2's tests of this slab with Cl, CO and an adatom, a finer k-mesh than the energies' moved an energy of adsorption by up to 0.04 eV (2.3%), a wider cell (where the site was the same) by 0.009 eV (0.5%), and more held layers by 0.06 eV (3.7%), where the percentages are of those energies' mean size.", "method": "Plane-wave PAW DFT in our DFT code. rev-vdW-DF2 made the structures and vibrations, from starts that learned potentials proposed, and r²SCAN+rVV10, optB88-vdW and RPBE are single points on those structures. optB88-vdW is close kin to rev-vdW-DF2, so their agreement shows little, and RPBE has no dispersion, so it binds large fragments too weakly. A star marks what is adsorbed. Each fragment is alone in its cell on a clean face, where a film that grows is crowded and rough. Energies are electronic, with no zero-point energy unless they say so. The slab is Al56Rh56, with its lowest 56 atoms held, in a cell of 1.77 nm² by 22.5 Å, with a dipole correction. Its k-mesh is 2×2 shifted for structures and 2×2 shifted for energies, which are extrapolated from a Gaussian smearing of 0.2 eV. Each energy had a search for lower electronic states. rev-vdW-DF2's also tested for a magnet, and the other methods have spin only where it found one. Wavenumbers are with the slab held still, so by the reduced mass the stretch of a bond to one of its atoms is too low, by up to about half where that atom is much the lighter. Reactants and products are each at their lowest found, and apart, from runs that aren't among those timed here. For a metal complex that any cycle doses, a whole silane, H2, O2, O3 and N2O, that is only among the forms in which it lands from the gas. Atoms count as bonded within 1.22 times the sum of their covalent radii plus 0.1 Å, and hollows of different stacking aren't told apart.", "search": "The learned potential PET-MAD began 36 scans and 80 guesses with the bonds half made, and refined the lowest. DFT tried 1 of the lowest paths, and a lower one may exist. Moves between sites and conformers are taken to be faster than the step. One calculator jumped between all these structures, which is the likely cause of any warning on its trajectory's energy.", "known_errors": ["Against 15 barriers of small molecules on Ru, Rh, Ir and NiAl, derived from measurements (three are those of functionals that match molecular beams, one of them RPBE), the mean absolute error was 0.41 eV (46% of the mean size) in rev-vdW-DF2, 0.50 (55%) in r²SCAN+rVV10, 0.35 (39%) in optB88-vdW and 0.16 (18%) in RPBE. On average rev-vdW-DF2 put the 7 from the gas 0.56 eV (77%) too low, the 5 splittings on the surface 0.29 eV (31%) too low and the 3 recombinations 0.28 eV (22%) too high. In rev-vdW-DF2, 29 differences between them of over 0.2 eV (0.87 on average) were 58% off, and 86% had the right sign. So rev-vdW-DF2 missed our pass mark (0.2 eV and 25%, with differences under 50% off and 85% right in sign). RPBE met it. Trends between faces are barely tested. No measured case had a halogen, a precursor or a large ligand, or was on Mo or a silicide.", "In all 26 whole reactions that were checked against tabulated enthalpies (of metal halides, carbonyls and RuO₄), all four methods put the way from the gaseous precursor to the film too far uphill, by a mean 1.6 to 1.9 eV a molecule (47% to 57% of the mean size). Their spread doesn't show this error, and how it's shared among the steps is unknown.", "A random 162 steps were searched again on PET-MAD alone, about three times as hard and from another seed. In rev-vdW-DF2 its top was over 0.1 eV lower (about 14% of a typical barrier) in 24, and that much higher in 11. Only 10 of the lower ones were converged saddles that lead to the products, and those were at most 0.5 eV lower.", "As a test of the program alone, VASP made r²SCAN+rVV10 single points on the same structures for 1099 steps of smaller fragments without spin. Its barriers differed from our DFT code's by a mean 0.004 eV (0.6% of their mean size), and by at most 0.03."], "outcome": "On the lowest proposed path DFT found no saddle, and its start relaxed straight to the products. The top is no stationary point: DFT relaxed it with its reacting coordinates held where PET-MAD's path was highest, and with springs on any other bond within the adsorbate that was about to part.", "top_above_the_reactants_eV": {"rev-vdW-DF2": -1.64, "r²SCAN+rVV10": -1.75, "optB88-vdW": -1.76, "RPBE": -1.48, "range": "0.28 eV, 17% of their mean size (0.12 eV without RPBE)"}, "reaction_energy_eV": {"rev-vdW-DF2": -4.43, "r²SCAN+rVV10": -4.78, "optB88-vdW": -4.52, "RPBE": -4.32, "range": "0.46 eV, 10% of their mean size (0.35 eV without RPBE)", "signs": "agree"}, "rates": {"about": "By transition-state theory, at kT/h over the highest in free energy of the top and the two sides, with no tunnelling, diffusion or count of equivalent paths. Where two fragments meet, a constant is per site, and is to be multiplied by both coverages. The adsorbate's atoms vibrate harmonically on a rigid slab, with imaginary modes and those under 50 cm⁻¹ raised to that, which understates the entropy of what is loosely bound.", "°C": [200, 300, 400], "forward": "In every method its free energy only falls, so it's at the theory's ceiling of kT/h, about 1e13 per s.", "backward": {"rev-vdW-DF2_zero_point_change_to_the_top_eV": -0.01, "rev-vdW-DF2_prefactor_over_the_top_at_300_°C_per_s": "5.1e+12", "log10_rate_constant_per_s": {"rev-vdW-DF2": [-34.6, -26.3, -20.4], "r²SCAN+rVV10": [-38.3, -29.3, -23.0], "optB88-vdW": [-35.5, -27.0, -21.1], "RPBE": [-33.4, -25.3, -19.6], "range": [4.9, 4.0, 3.4], "range_without_RPBE": [3.7, 3.0, 2.6]}}}, "in_rev-vdW-DF2": {"apart": {"RhF6*": "Rh to 1 Al; F to 1 Al (×3)", "AlI3*": "Al to 2 Al and 1 Rh; I to 1 Rh (×3)", "AlFI3*": "Al to 2 Al and 2 Rh; F to 1 Al; I to 1 Al and 2 Rh (×2)", "RhF5*": "Rh to 1 Rh; F to 1 Al (×4)"}, "along_the_path": {"top": {"eV_against_the_top_on_the_structures_mesh": 0.0, "parting_Rh1–F7_Å": 2.17, "forming_F7–Al8_Å": 3.52, "bonded": "Rh to 1 Rh; F to 1 Al (×4); Al to 1 Al and 1 Rh; I to 1 Al and 1 Rh; I to 1 Al and 2 Rh"}, "after": {"eV_against_the_top_on_the_structures_mesh": -3.33, "parting_Rh1–F7_Å": 3.86, "forming_F7–Al8_Å": 1.82, "bonded": "Rh to 2 Al and 2 Rh; F to 1 Al (×5); F to 1 Rh; Al to 1 Al and 1 Rh; I to 1 Rh; I to 1 Al and 2 Rh"}}, "at_the_top": {"bonds_to_the_slab_Å": {"Rh1–Rh(s)": [2.83], "F4–Al(s)": [1.78], "F5–Al(s)": [1.76], "F6–Al(s)": [1.76], "F7–Al(s)": [1.8], "Al8–Rh(s)": [2.38], "Al8–Al(s)": [3.01], "I9–Rh(s)": [2.81], "I9–Al(s)": [3.19], "I11–Rh(s)": [2.74, 3.21], "I11–Al(s)": [2.85]}, "own_bonds_Å": {"Rh1–F2": 1.89, "Rh1–F3": 1.89, "Rh1–F4": 2.27, "Rh1–F5": 2.27, "Rh1–F6": 2.27, "Rh1–F7": 2.17, "Al8–I9": 2.79, "Al8–I10": 2.49, "Al8–I11": 3.12}, "bader_charge_e": -2.54, "bader_charges_e": {"Rh1": 1.4, "F2": -0.51, "F3": -0.51, "F4": -0.82, "F5": -0.82, "F6": -0.82, "F7": -0.81, "Al8": 1.76, "I9": -0.41, "I10": -0.66, "I11": -0.34}, "work_function_eV": {"clean": 5.02, "with_it": 5.92}, "d_band_centre_of_the_bonded_atoms_when_clean_eV": -1.62, "moment_of_the_cell_μB": 0.54, "largest_move_of_a_slab_atom_Å": 0.39, "wavenumbers_cm-1": "55i 20i 19 26 29 35 49 56 70 73 79 85 86 102 110 123 134 138 157 168 184 197 199 204 256 263 382 411 413 490 506 562 587", "structure_Å": "Rh1 0.00 0.00 2.52; F2 1.34 -0.03 3.85; F3 -1.32 0.24 3.86; F4 -0.12 -2.23 2.12; F5 -2.07 0.10 1.59; F6 2.05 -0.30 1.60; F7 0.14 2.12 2.11; Al8 -0.18 5.63 2.15; I9 -2.57 4.26 2.57; I10 1.14 5.67 4.26; I11 -1.25 8.56 2.30; Rh(s) -0.03 -0.06 -0.30; Al(s) 0.00 -2.65 0.39; Al(s) -2.48 0.86 0.05; Al(s) 2.40 -0.95 0.00; Al(s) 0.01 2.52 0.36; Al(s) 0.01 7.63 -0.09; Rh(s) 0.01 5.10 -0.17; Al(s) -2.48 6.00 -0.10; Rh(s) -2.43 3.40 -0.10; Rh(s) -0.04 10.26 -0.15; Rh(s) -2.46 8.58 -0.15"}}, "notes": ["RhF6* is taken as it lands from the gas, with no full bond from its Rh to the slab. A form with one may be much lower, and may be the one in which it lands on another face.", "Whatever has over nine atoms other than H is in a wider cell than the rest. Each energy is taken against its own cell's clean slab.", "Past the top further bonds part, to give RhF4* + AlFI2* + F* + I*, so the path doesn't end at the equation's products, and any backward rate follows only from detailed balance.", "In rev-vdW-DF2, r²SCAN+rVV10, optB88-vdW, RPBE the top lies below the reactants or the products, so the barrier is only the rise to the higher of those."], "run_times": ["a search for a fragment's poses with the learned potential PET-MAD (119 atoms): 1,878 s on 16 vCPUs (Intel Xeon).", "a search for a step's saddles with the learned potential PET-MAD (123 atoms): 2,141 s on 16 vCPUs (Intel Xeon).", "rev-vdW-DF2 search for a saddle and its ends in our DFT code, with the learned potential PET-MAD choosing the steps (123 atoms): 2,771 s on 16 vCPUs (AMD EPYC).", "rev-vdW-DF2 relaxation of a slab in our DFT code (112 atoms): 67 s on 16 vCPUs (AMD EPYC).", "rev-vdW-DF2 single point on a slab in our DFT code, with a search for lower electronic states, 3 runs (112 to 123 atoms): 65 to 364 s each on 16 vCPUs (AMD EPYC, Intel Xeon).", "r²SCAN+rVV10 single point on a slab in our DFT code, with a search for lower electronic states, 2 runs (112 to 123 atoms): 456 to 1,212 s each on 16 vCPUs (Intel Xeon).", "optB88-vdW single point on a slab in our DFT code, with a search for lower electronic states, 2 runs (112 to 123 atoms): 33 to 283 s each on 16 vCPUs (AMD EPYC).", "RPBE single point on a slab in our DFT code, with a search for lower electronic states, 2 runs (112 to 123 atoms): 84 to 237 s each on 16 vCPUs (AMD EPYC, Intel Xeon).", "rev-vdW-DF2 force constants of an adsorbate by finite differences in our DFT code, 2 runs (123 atoms): 1,234 to 5,865 s each on 16 vCPUs (AMD EPYC, Intel Xeon)."]}